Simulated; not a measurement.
{"formula": "Li", "space_group": "Im-3m", "property": "relaxed structure and ground state", "method": {"name": "BEEF-vdW", "program": "VASP 6.6.1", "in_general": "The crystal is relaxed with density functional theory in VASP, a plane-wave PAW code, using BEEF-vdW, a nonlocal van der Waals functional that was trained on molecules, solids and surfaces, with spin. DFT starts from a learned potential's guess (PET-MAD or PET-OMat) where that lies near the starting structure, and from the starting structure too where the guess goes far. A few collinear magnetic orders are tried wherever a moment survives, and the relaxation keeps the starting symmetry unless such an order lowers it. All this is at 0 K, for perfectly ordered crystals, without zero-point energy, spin–orbit coupling or a Hubbard U. VASP gives the energies, forces and stresses, and our own optimiser moves the atoms and the cell, with the stress corrected for the finite cutoff."}, "structure": {"cell": {"a": 3.401}, "sites": [["Li", "2a", 0, 0, 0]], "relaxed_in": "BEEF-vdW", "starting_structure": "a measured one from the Crystallography Open Database", "before_relaxation": {"space_group": "Im-3m", "cell": {"a": 3.509}, "sites": [["Li", "2a", 0, 0, 0]]}}, "values": {"volume_Å3_per_atom": 19.68, "density_g_per_cm3": 0.59, "formation_energy_eV_per_atom": 0.0, "band_gap_eV": 0.0, "magnetic_order": "none"}, "measured": ["Measured at 293 K: a = 3.509 Å (Covington and Montgomery, The Journal of Chemical Physics, 1957; COD 9012448). The relaxed volume is 8.9% smaller."], "notes_on_the_results": {"notes": ["Relaxed Li: space group Im-3m, 1 atom in the primitive cell, 19.68 Å³ per atom, 0.59 g/cm³", "Neighbours: Li has 14 Li (8 at 2.95 and 6 at 3.40 Å).", "Formation energy: 0.000 eV per atom, from bcc Li (space group Im-3m).", "Magnetism: no moments survive from a start with parallel spins. The first, coarse run had moments, which died in the relaxation.", "Band gap (BEEF-vdW): none, so it is a metal. The density of states at the Fermi level, averaged over about 0.1 eV, is 0.47 per eV per atom."]}, "run_times": {"this_calculation": ["VASP, BEEF-vdW single point (1 atom, 6×6×6 k-mesh, spin-polarised, light settings): 35 s on 16 vCPUs (AMD EPYC).", "The learned potential PET-OMat, finite-difference Hessian to precondition DFT's relaxation, 3 runs (1 atom): 8 to 9 s each on 4 vCPUs (AMD EPYC), summing to 25 s.", "VASP, BEEF-vdW relaxation, 3 runs (1 atom): from 46 s (13×13×13 k-mesh, spin-polarised, 5 steps) to 72 s (18×18×18 k-mesh, 3 steps) on 16 vCPUs, summing to 2.8 min.", "VASP, BEEF-vdW single point with band energies (1 atom, 13×13×13 k-mesh, bands at 198 k-points): 12 s on 16 vCPUs (Intel Xeon).", "Together these used 58 vCPU-minutes."]}}